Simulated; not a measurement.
{"formula": "Cs2PO3F", "space_group": "Pnma", "property": "effective masses", "method": {"name": "r²SCAN without spin–orbit coupling or phonons, as the bare bands' conductivity masses, averaged over each edge's carriers at 300 K", "program": "The DFT code and BoltzTraP2 26.3.1", "known_error": "We have no test on bands as narrow as its holes', whose masses depend strongly on the functional, and whose real carriers often hop as small polarons, while in our tests the electrons' masses of 12 semiconductors were 8% off HSE06's."}, "notes": ["A carrier's mass is the harmonic mean over directions.", "The distance to the next band is the least at one k-point, among the states within 0.1 eV of the edge.", "A density-of-states mass gives the effective density of states at 300 K, and can lie under the conductivity mass where a band isn't parabolic.", "Values are capped at 50 mₑ. A heavier mass is only rough, and the interpolation's noise can make it far too light.", "The remaining notes are on the crystal's structure and ground state.", "The gap in r²SCAN is typically 20 to 30% too narrow, by our tests."], "structure": {"cell": {"a": 8.353, "b": 6.374, "c": 11.019}, "sites": [["Cs", "4c", 0.0023, 0.25, 0.213], ["Cs", "4c", 0.3281, 0.25, 0.9167], ["P", "4c", 0.2523, 0.25, 0.5835], ["O", "4c", 0.2021, 0.25, 0.4516], ["O", "8d", 0.2156, 0.0499, 0.6514], ["F", "4c", 0.4498, 0.25, 0.5767]], "relaxed_in": "r²SCAN", "starting_structure": "a measured one from the Crystallography Open Database"}, "values": {"electron_mass_mₑ": 0.46, "electron_masses_by_direction_mₑ": {"along a": 0.42, "along b": 0.48, "along c": 0.49}, "electron_density_of_states_mass_mₑ": 0.46, "effective_density_of_conduction_states_at_300_K_per_cm3": 7.7e+18, "conduction_bottom_at": "Γ", "distance_to_the_next_conduction_band_eV": 1.0, "hole_mass_mₑ": 13, "hole_masses_by_direction_mₑ": {"along b": 6.8, "along c": 14, "along a": "over 50"}, "hole_density_of_states_mass_mₑ": 11, "effective_density_of_valence_states_at_300_K_per_cm3": 8.9e+20, "valence_top_at": "Γ", "distance_to_the_next_valence_band_eV": 0.0}, "ground_state": {"method": "r²SCAN", "program": "dft", "energy_above_hull_meV_per_atom": 0, "magnetic_order": "none"}, "notes_on_the_results": {"notes": ["Holes, whose edge lies at Γ: 6.82 mₑ along b, 13.7 along c and 62 along a, with a harmonic mean of 12.7. Their density-of-states mass, with all bands and valleys, is 10.8 mₑ. At the edge's own wavevector, the next band lies 0.04 eV lower. Among the states within 0.1 eV of the edge, that vertical distance falls to zero."]}, "run_times": {"this_property": ["r²SCAN single point with band energies, 6 runs (28 atoms, 18 k-points): from 12 s (bands at 24 k-points) to 54 s (bands at 320 k-points) on 16 vCPUs (AMD EPYC), summing to 3.0 min.", "BoltzTraP2, band interpolation and Boltzmann transport (28 atoms, 5 bands, 230 irreducible k-points): 5 s on 4 vCPUs (AMD EPYC).", "Together these used 48 vCPU-minutes."]}}